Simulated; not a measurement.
{"formula": "Ca4Mg3FeSi8O24", "space_group": "P1", "property": "band gap", "method": {"name": "HSE06, without phonons or spin–orbit coupling", "program": "dft", "known_error": "In our tests on 44 magnetic insulators of 3d metals, HSE06 missed the measured gap, mostly an edge of absorption, by 0.7 eV on average, and was usually too wide."}, "notes": ["Those differ slightly, which adds to the error of any difference between the runs, and can by itself fail a check.", "Whether the gap is direct is left open, since the calculated cell is nearly 2 copies of a smaller one, whose bands it folds together.", "Excitations within a partly filled d shell can absorb light far below this gap.", "The remaining notes are on the crystal's structure and ground state.", "r²SCAN+U can choose the wrong magnetic order, or give one to a crystal that really has none."], "caution": "The crystal's structure or ground state is in some doubt; see the notes after the results.", "values": {"band_gap_eV": 3.93, "gap_type": null, "least_direct_gap_eV": null, "sizes_of_the_largest_moments_within_atomic_spheres_μB": {"Fe": 3.45}}, "structure": {"cell": {"a": 5.262, "b": 6.609, "c": 13.271, "alpha": 90.67, "beta": 101.31, "gamma": 101.54}, "sites": [["Ca", "1a", 0, 0, 0], ["Ca", "1a", 0.1991, 0.3969, 0.7018], ["Ca", "1a", 0.4931, 0.9942, 0.5006], ["Ca", "1a", 0.7003, 0.3942, 0.1991], ["Mg", "1a", 0.3057, 0.6054, 0.3041], ["Mg", "1a", 0.3957, 0.7893, 0.8969], ["Mg", "1a", 0.8039, 0.6058, 0.8061], ["Fe", "1a", 0.8954, 0.7893, 0.3967], ["Si", "1a", 0.0589, 0.5053, 0.0408], ["Si", "1a", 0.1409, 0.8908, 0.6637], ["Si", "1a", 0.2375, 0.0771, 0.2523], ["Si", "1a", 0.4658, 0.3181, 0.9474], ["Si", "1a", 0.5558, 0.5023, 0.5421], ["Si", "1a", 0.6418, 0.8888, 0.1587], ["Si", "1a", 0.7332, 0.0778, 0.7551], ["Si", "1a", 0.9647, 0.3175, 0.4483], ["O", "1a", 0.0595, 0.6703, 0.9532], ["O", "1a", 0.0836, 0.585, 0.1565], ["O", "1a", 0.1179, 0.8053, 0.5492], ["O", "1a", 0.1407, 0.7263, 0.7515], ["O", "1a", 0.2405, 0.9024, 0.3348], ["O", "1a", 0.2668, 0.3268, 0.5185], ["O", "1a", 0.288, 0.3658, 0.0347], ["O", "1a", 0.3357, 0.0861, 0.9069], ["O", "1a", 0.3648, 0.3095, 0.293], ["O", "1a", 0.4153, 0.031, 0.1649], ["O", "1a", 0.4285, 0.0674, 0.6865], ["O", "1a", 0.4715, 0.4941, 0.8652], ["O", "1a", 0.5476, 0.6654, 0.4538], ["O", "1a", 0.5857, 0.5822, 0.658], ["O", "1a", 0.6164, 0.8106, 0.0429], ["O", "1a", 0.6354, 0.72, 0.2443], ["O", "1a", 0.7277, 0.9008, 0.8368], ["O", "1a", 0.7703, 0.3295, 0.0168], ["O", "1a", 0.7841, 0.3634, 0.5342], ["O", "1a", 0.8353, 0.0849, 0.4076], ["O", "1a", 0.8652, 0.3095, 0.7959], ["O", "1a", 0.9105, 0.0299, 0.6677], ["O", "1a", 0.9316, 0.0628, 0.184], ["O", "1a", 0.9707, 0.4906, 0.3643]], "relaxed_in": "r²SCAN+U (U = 2.5 eV on Fe)", "starting_structure": "a calculated one from the Materials Project"}, "ground_state": {"method": "r²SCAN+U", "program": "dft", "energy_above_hull_meV_per_atom": 0, "band_gap_eV": 3.45, "magnetic_order": "ferromagnetic", "kind_of_order_is_decided_in_this_method": false}, "notes_on_the_results": {"notes": ["The remaining notes are on the crystal's structure and ground state.", "The magnetic order is undecided, since the lowest states are too close to rank with confidence."]}, "run_times": {"this_property": ["HSE06 single point with band energies (40 atoms, 16 k-points, bands at 5 k-points, spin-polarised): 3.4 min on 16 vCPUs (AMD EPYC).", "PBEsol+U single point, 2 runs (40 atoms, 6 k-points, spin-polarised): 24 to 36 s each on 4 vCPUs (AMD EPYC).", "PBEsol+U search for the lowest filling of the orbitals (40 atoms, 6 k-points, spin-polarised, light settings): 92 s on 4 vCPUs (AMD EPYC).", "HSE06 single point with band energies (40 atoms, 16 k-points, bands at 5 k-points, spin-polarised): 18 min on 16 vCPUs (AMD EPYC).", "Together these used 5.8 vCPU-hours."]}}